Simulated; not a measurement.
{"formula": "YAuTe2", "space_group": "P-42_1m", "property": "band gap", "method": {"name": "HSE06, without phonons or spin–orbit coupling, but for the values that name the coupling", "program": "dft", "known_error": "In our tests on 27 semiconductors to which it gave under 1 eV, HSE06 missed the measured gap by 0.2 eV on average."}, "notes": ["The change that spin–orbit coupling makes to the gap is from HSE06 made self-consistent with it.", "In our tests on 16 gaps under 4 eV, HSE06 with the coupling was 0.2 eV narrower than measured on average, and it can be 1 eV narrower in an ionic crystal.", "The remaining notes are on the crystal's structure and ground state.", "The ground state's two gaps alone don't show whether spin–orbit coupling has inverted the bands."], "caution": "The crystal's structure or ground state is in some doubt; see the notes after the results.", "structure": {"cell": {"a": 6.794, "c": 4.901}, "sites": [["Y", "2c", 0, 0.5, 0.1727], ["Au", "2a", 0, 0, 0], ["Te", "4e", 0.1999, 0.6999, 0.6986]], "relaxed_in": "r²SCAN+rVV10", "starting_structure": "a calculated one from the Alexandria database"}, "values": {"band_gap_eV": 0.85, "gap_type": "direct", "valence_top_at": "Γ", "conduction_bottom_at": "Γ", "least_direct_gap_eV": 0.85, "band_gap_with_spin_orbit_eV": 0.6, "least_direct_gap_with_spin_orbit_eV": 0.6}, "ground_state": {"method": "r²SCAN+rVV10", "program": "dft", "energy_above_hull_meV_per_atom": 62, "band_gap_eV": 0.45, "band_gap_with_spin_orbit_eV": 0.26, "magnetic_order": "none"}, "notes_on_the_results": {"notes": ["The remaining notes are on the crystal's structure and ground state.", "Another structure of this formula, one from Alexandria in space group Cm, lies 18 meV per atom below the crystal."]}, "run_times": {"this_property": ["HSE06 single point with band energies, 2 runs (8 atoms, bands at 1 k-point): 19 s (54 k-points) and 23 s (64 k-points) on 16 vCPUs (Intel Xeon).", "HSE06+SOC single point with band energies, 4 runs (8 atoms, 54 k-points): from 90 s (bands at 1 k-point) to 5.2 min (bands at 7 k-points) on 32 vCPUs (Intel Xeon), summing to 14 min.", "Together these used 7.7 vCPU-hours."]}}